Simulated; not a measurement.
{"formula": "KSn(C2O4)F", "space_group": "P2_1/c", "property": "Bader charges", "method": {"name": "r²SCAN+rVV10, with Bader's analysis of the density", "program": "our DFT code", "known_error": "In our tests on over 100 crystals, our DFT code's and VASP's mean charges of an element differed by 0.01 e in the median, and by about 0.3 e at most, in perchlorates, where our DFT code's match a calculation with all the electrons."}, "notes": ["A Bader charge is not an oxidation state: in a salt it's usually smaller, and in an alloy it also counts how the atoms share the space.", "Our own script averages the atoms' charges, and gives any maximum of the density on a bond between two like atoms of a non-metal or metalloid to those atoms.", "The values leave out spin–orbit coupling.", "The remaining notes are on the crystal's structure and ground state.", "The gap in r²SCAN+rVV10 is typically 20 to 30% too narrow, by our tests."], "structure": {"cell": {"a": 7.683, "b": 9.52, "c": 7.6, "beta": 112.05}, "sites": [["K", "4e", 0.1159, 0.3218, 0.416], ["Sn", "4e", 0.3512, 0.6839, 0.4534], ["C", "4e", 0.256, 0.517, 0.0513], ["C", "4e", 0.2929, 0.502, 0.8649], ["O", "4e", 0.2307, 0.0873, 0.6334], ["O", "4e", 0.2572, 0.6448, 0.1071], ["O", "4e", 0.3248, 0.1139, 0.3125], ["O", "4e", 0.2877, 0.6188, 0.7782], ["F", "4e", 0.0764, 0.627, 0.3664]], "relaxed_in": "r²SCAN+rVV10", "starting_structure": "a measured one from the Crystallography Open Database"}, "values": {"mean_charges_e": {"K": 0.89, "Sn": 1.51, "C": 1.73, "O": -1.27, "F": -0.79}, "mean_basin_volumes_Å3": {"K": 19.0, "Sn": 23.8, "C": 4.9, "O": 15.2, "F": 15.4}}, "ground_state": {"method": "r²SCAN+rVV10", "program": "our DFT code", "energy_above_hull_meV_per_atom": 126, "magnetic_order": "none"}, "notes_on_the_results": {"notes": ["The remaining notes are on the crystal's structure and ground state.", "Its volume ends 7% smaller than in the measured structure from which it began. The calculation leaves out thermal and zero-point expansion."]}, "run_times": {"this_property": ["Our DFT code, r²SCAN+rVV10 single point with Bader charges (36 atoms, 90 k-points): 33 s on 16 vCPUs (AMD EPYC)."]}}